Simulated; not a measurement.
{"material": "amorphous Si₀.₈Sm₀.₂O₁.₉ on GaN", "family": "amorphous insulators on GaN and silicon carbide", "design": {"channel": "GaN", "host": "Si", "guest": "Sm", "share": 0.2, "nitrogen": 0}, "what": "one periodic stack of amorphous Si₀.₈Sm₀.₂O₁.₉ and GaN(0001), with two interfaces", "formula": "Ga120Sm8H18N120O85Si32", "method": "Quenched from the melt with the learned potential PET-MAD, and partly relaxed in r²SCAN (our DFT code) with the channel's inner planes held. The barriers use this stack's line-up, HSE06 edges for the channel, and dielectric-dependent PBE0 edges for the vibrating glass. The channel is two mirrored halves, whose backs are capped with hydrogen and face each other across a gap.", "check_against_measurements": {"summary": "Barriers for holes were compared with 18 photoemission values from three groups, mostly of simple oxides on GaN. A change of insulator within one group's values was 0.63 eV off, against 1.03 eV for predicting no change, but among the metal oxides alone it was hardly better than predicting no change. Barriers for electrons failed the same check (1.6 eV off, no better than no change), and oxynitrides, the interface's own dipole and the other properties are unchecked.", "properties": {"barrier for holes": {"bar": "missed, with an error in a change of 0.63 eV, where 0.5 was allowed and predicting no change gives 1.03", "least_change_taken_as_resolved": "0.65 eV"}}, "failed": {"barrier for electrons": "an error in a change of 1.63 eV, against a bar of 0.50 and 1.60 for predicting no change"}}, "known_limit": "Against 12 measured cases on GaN and SiC, ten of this method's conduction edges were within about 0.8 eV, as often high as low. MgO's was about 3 eV too low, and that of an oxide of Al and Ti 1.5 eV too high. So a change in the barrier for electrons between insulators was no better than predicting none. Where our DFT code holds a lanthanide's 4f shell in the core, it uses pslibrary's PAW files with an added f projector. That projector was set by agreement with VASP, so a repeat in VASP isn't wholly independent.", "caveats": ["The learned potential treated Sm as Y. DFT has Sm with its 4f shell in the core, so the edges leave out any 4f levels.", "By our own rule, a cell is partly crystallised if its cations' strongest Bragg peak is over half a perfect crystal's. Glassy ones have 0.15 to 0.4 of it, and some lie between.", "The hybrid's gaps of these glasses can miss those of real films by about 2 eV either way. Silica's is 9.9 eV against a measured 8.9 (Afanas'ev and Stesmans, 2000), and MgO's barriers on GaN are 2.3 eV for holes and 0.1 for electrons, against a measured 1.2 and 2.8 (Supardan and colleagues, 2019)."], "against_photoemission": "This very pair wasn't compared. In the check's SiO₂ on GaN, the barrier for holes is within 0.1 eV of the median of 2 series of measurements (whose values span 1.2 eV). This design may miss by another amount.", "quench_ps": 13.8, "partly_crystallised": false, "strongest_bragg_peak_of_the_cations": 0.175, "barriers_ev": {"electrons": 3.429, "holes": 1.609}, "r2scan_gap_at_one_k_point_ev": 1.974, "largest_force_left_ev_angstrom": 0.033, "structure_from_learned_potential": {"lattice_angstrom": [[9.567, 5.524, 0.0], [-9.567, 5.524, 0.0], [0.0, 0.0, 47.226]], "sites_fractional": [["Ga", 0.0018, 0.503, 0.5968], ["Ga", 0.1684, 0.8287, 0.5939], ["Ga", 0.9961, 0.995, 0.5949], ["Ga", 0.1634, 0.331, 0.5885], ["Ga", 0.334, 0.6667, 0.5927], ["Ga", 0.3342, 0.1613, 0.5967], ["Ga", 0.5055, 0.4986, 0.5965], ["Ga", 0.6724, 0.8492, 0.591], ["Ga", 0.4971, 0.0002, 0.5951], ["Ga", 0.6742, 0.3305, 0.5943], ["Ga", 0.8329, 0.671, 0.5946], ["Ga", 0.8199, 0.149, 0.5919], ["N", 0.1656, 0.6613, 0.5788], ["N", 0.331, 0.9989, 0.5802], ["N", 0.1677, 0.1644, 0.5826], ["N", 0.3362, 0.4956, 0.5817], ["N", 0.4994, 0.8357, 0.5802], ["N", 0.5029, 0.3305, 0.5826], ["N", 0.663, 0.6711, 0.5814], ["N", 0.843, 0.0004, 0.5762], ["N", 0.6636, 0.1627, 0.5791], ["N", 0.8358, 0.5041, 0.5815], ["N", 0.002, 0.8329, 0.5813], ["N", 0.992, 0.3268, 0.583], ["Ga", 0.166, 0.6663, 0.5388], ["Ga", 0.3331, 0.9996, 0.5395], ["Ga", 0.1668, 0.164, 0.5394], ["Ga", 0.3358, 0.5011, 0.5389], ["Ga", 0.4998, 0.8345, 0.5389], ["Ga", 0.5003, 0.3324, 0.5403], ["Ga", 0.6663, 0.6671, 0.5395], ["Ga", 0.8349, 0.0, 0.5369], ["Ga", 0.6653, 0.1658, 0.5386], ["Ga", 0.8342, 0.501, 0.5399], ["Ga", 0.0004, 0.8331, 0.5397], ["Ga", 0.9973, 0.3332, 0.5393], ["N", 0.0, 0.5, 0.5256], ["N", 0.1667, 0.8333, 0.5256], ["N", 0.0, 0.0, 0.5256], ["N", 0.1667, 0.3333, 0.5256], ["N", 0.3333, 0.6667, 0.5256], ["N", 0.3333, 0.1667, 0.5256], ["N", 0.5, 0.5, 0.5256], ["N", 0.6667, 0.8333, 0.5256], ["N", 0.5, 0.0, 0.5256], ["N", 0.6667, 0.3333, 0.5256], ["N", 0.8333, 0.6667, 0.5256], ["N", 0.8333, 0.1667, 0.5256], ["Ga", 0.0, 0.5, 0.4841], ["Ga", 0.1667, 0.8333, 0.4841], ["Ga", 0.0, 0.0, 0.4841], ["Ga", 0.1667, 0.3333, 0.4841], ["Ga", 0.3333, 0.6667, 0.4841], ["Ga", 0.3333, 0.1667, 0.4841], ["Ga", 0.5, 0.5, 0.4841], ["Ga", 0.6667, 0.8333, 0.4841], ["Ga", 0.5, 0.0, 0.4841], ["Ga", 0.6667, 0.3333, 0.4841], ["Ga", 0.8333, 0.6667, 0.4841], ["Ga", 0.8333, 0.1667, 0.4841], ["N", 0.1667, 0.6667, 0.4706], ["N", 0.3333, 1.0, 0.4706], ["N", 0.1667, 0.1667, 0.4706], ["N", 0.3333, 0.5, 0.4706], ["N", 0.5, 0.8333, 0.4706], ["N", 0.5, 0.3333, 0.4706], ["N", 0.6667, 0.6667, 0.4706], ["N", 0.8333, 1.0, 0.4706], ["N", 0.6667, 0.1667, 0.4706], ["N", 0.8333, 0.5, 0.4706], ["N", 0.0, 0.8333, 0.4706], ["N", 1.0, 0.3333, 0.4706], ["Ga", 0.1667, 0.6667, 0.4291], ["Ga", 0.3333, 1.0, 0.4291], ["Ga", 0.1667, 0.1667, 0.4291], ["Ga", 0.3333, 0.5, 0.4291], ["Ga", 0.5, 0.8333, 0.4291], ["Ga", 0.5, 0.3333, 0.4291], ["Ga", 0.6667, 0.6667, 0.4291], ["Ga", 0.8333, 1.0, 0.4291], ["Ga", 0.6667, 0.1667, 0.4291], ["Ga", 0.8333, 0.5, 0.4291], ["Ga", 0.0, 0.8333, 0.4291], ["Ga", 1.0, 0.3333, 0.4291], ["N", 0.0, 0.5, 0.4156], ["N", 0.1667, 0.8333, 0.4156], ["N", 0.0, 0.0, 0.4156], ["N", 0.1667, 0.3333, 0.4156], ["N", 0.3333, 0.6667, 0.4156], ["N", 0.3333, 0.1667, 0.4156], ["N", 0.5, 0.5, 0.4156], ["N", 0.6667, 0.8333, 0.4156], ["N", 0.5, 0.0, 0.4156], ["N", 0.6667, 0.3333, 0.4156], ["N", 0.8333, 0.6667, 0.4156], ["N", 0.8333, 0.1667, 0.4156], ["Ga", 0.0, 0.5, 0.3741], ["Ga", 0.1667, 0.8333, 0.3741], ["Ga", 0.0, 0.0, 0.3741], ["Ga", 0.1667, 0.3333, 0.3741], ["Ga", 0.3333, 0.6667, 0.3741], ["Ga", 0.3333, 0.1667, 0.3741], ["Ga", 0.5, 0.5, 0.3741], ["Ga", 0.6667, 0.8333, 0.3741], ["Ga", 0.5, 0.0, 0.3741], ["Ga", 0.6667, 0.3333, 0.3741], ["Ga", 0.8333, 0.6667, 0.3741], ["Ga", 0.8333, 0.1667, 0.3741], ["N", 0.1667, 0.6667, 0.3606], ["N", 0.3333, 1.0, 0.3606], ["N", 0.1667, 0.1667, 0.3606], ["N", 0.3333, 0.5, 0.3606], ["N", 0.5, 0.8333, 0.3606], ["N", 0.5, 0.3333, 0.3606], ["N", 0.6667, 0.6667, 0.3606], ["N", 0.8333, 1.0, 0.3606], ["N", 0.6667, 0.1667, 0.3606], ["N", 0.8333, 0.5, 0.3606], ["N", 0.0, 0.8333, 0.3606], ["N", 1.0, 0.3333, 0.3606], ["H", 0.3333, 1.0, 0.339], ["H", 0.1667, 0.1667, 0.339], ["H", 0.3333, 0.5, 0.339], ["H", 0.5, 0.8333, 0.339], ["H", 0.6667, 0.6667, 0.339], ["H", 0.6667, 0.1667, 0.339], ["H", 0.8333, 0.5, 0.339], ["H", 0.0, 0.8333, 0.339], ["H", 1.0, 0.3333, 0.339], ["Ga", 0.9962, 0.509, 0.0006], ["Ga", 0.167, 0.8322, 0.9997], ["Ga", 0.9953, 0.9931, 0.0053], ["Ga", 0.1613, 0.3315, 0.0], ["Ga", 0.3267, 0.661, 0.0035], ["Ga", 0.3269, 0.1654, 0.9997], ["Ga", 0.5051, 0.4959, 0.0003], ["Ga", 0.6548, 0.828, 0.9988], ["Ga", 0.496, 0.9943, 0.9984], ["Ga", 0.6585, 0.3282, 0.9977], ["Ga", 0.8266, 0.6645, 0.9977], ["Ga", 0.8311, 0.1684, 0.9986], ["N", 0.1645, 0.668, 0.0157], ["N", 0.333, 0.0013, 0.0121], ["N", 0.1606, 0.1625, 0.014], ["N", 0.3338, 0.4935, 0.0132], ["N", 0.4965, 0.8325, 0.0146], ["N", 0.4935, 0.3241, 0.0142], ["N", 0.6652, 0.6701, 0.0133], ["N", 0.8279, 0.9969, 0.0113], ["N", 0.6617, 0.1609, 0.013], ["N", 0.82, 0.4954, 0.0132], ["N", 0.9974, 0.8288, 0.0145], ["N", 0.9969, 0.3375, 0.0125], ["Ga", 0.166, 0.667, 0.0559], ["Ga", 0.3339, 0.0002, 0.0542], ["Ga", 0.1675, 0.1671, 0.0556], ["Ga", 0.3341, 0.4988, 0.0549], ["Ga", 0.5002, 0.8343, 0.0553], ["Ga", 0.5001, 0.332, 0.055], ["Ga", 0.6673, 0.6675, 0.0545], ["Ga", 0.8311, 0.9996, 0.0547], ["Ga", 0.6655, 0.1661, 0.0542], ["Ga", 0.8305, 0.499, 0.0543], ["Ga", 0.9997, 0.8311, 0.0555], ["Ga", 0.9994, 0.3344, 0.0544], ["N", 0.0, 0.5, 0.0685], ["N", 0.1667, 0.8333, 0.0685], ["N", 0.0, 0.0, 0.0685], ["N", 0.1667, 0.3333, 0.0685], ["N", 0.3333, 0.6667, 0.0685], ["N", 0.3333, 0.1667, 0.0685], ["N", 0.5, 0.5, 0.0685], ["N", 0.6667, 0.8333, 0.0685], ["N", 0.5, 0.0, 0.0685], ["N", 0.6667, 0.3333, 0.0685], ["N", 0.8333, 0.6667, 0.0685], ["N", 0.8333, 0.1667, 0.0685], ["Ga", 0.0, 0.5, 0.11], ["Ga", 0.1667, 0.8333, 0.11], ["Ga", 0.0, 0.0, 0.11], ["Ga", 0.1667, 0.3333, 0.11], ["Ga", 0.3333, 0.6667, 0.11], ["Ga", 0.3333, 0.1667, 0.11], ["Ga", 0.5, 0.5, 0.11], ["Ga", 0.6667, 0.8333, 0.11], ["Ga", 0.5, 0.0, 0.11], ["Ga", 0.6667, 0.3333, 0.11], ["Ga", 0.8333, 0.6667, 0.11], ["Ga", 0.8333, 0.1667, 0.11], ["N", 0.1667, 0.6667, 0.1235], ["N", 0.3333, 1.0, 0.1235], ["N", 0.1667, 0.1667, 0.1235], ["N", 0.3333, 0.5, 0.1235], ["N", 0.5, 0.8333, 0.1235], ["N", 0.5, 0.3333, 0.1235], ["N", 0.6667, 0.6667, 0.1235], ["N", 0.8333, 1.0, 0.1235], ["N", 0.6667, 0.1667, 0.1235], ["N", 0.8333, 0.5, 0.1235], ["N", 0.0, 0.8333, 0.1235], ["N", 1.0, 0.3333, 0.1235], ["Ga", 0.1667, 0.6667, 0.165], ["Ga", 0.3333, 1.0, 0.165], ["Ga", 0.1667, 0.1667, 0.165], ["Ga", 0.3333, 0.5, 0.165], ["Ga", 0.5, 0.8333, 0.165], ["Ga", 0.5, 0.3333, 0.165], ["Ga", 0.6667, 0.6667, 0.165], ["Ga", 0.8333, 1.0, 0.165], ["Ga", 0.6667, 0.1667, 0.165], ["Ga", 0.8333, 0.5, 0.165], ["Ga", 0.0, 0.8333, 0.165], ["Ga", 1.0, 0.3333, 0.165], ["N", 0.0, 0.5, 0.1785], ["N", 0.1667, 0.8333, 0.1785], ["N", 0.0, 0.0, 0.1785], ["N", 0.1667, 0.3333, 0.1785], ["N", 0.3333, 0.6667, 0.1785], ["N", 0.3333, 0.1667, 0.1785], ["N", 0.5, 0.5, 0.1785], ["N", 0.6667, 0.8333, 0.1785], ["N", 0.5, 0.0, 0.1785], ["N", 0.6667, 0.3333, 0.1785], ["N", 0.8333, 0.6667, 0.1785], ["N", 0.8333, 0.1667, 0.1785], ["Ga", 0.0, 0.5, 0.22], ["Ga", 0.1667, 0.8333, 0.22], ["Ga", 0.0, 0.0, 0.22], ["Ga", 0.1667, 0.3333, 0.22], ["Ga", 0.3333, 0.6667, 0.22], ["Ga", 0.3333, 0.1667, 0.22], ["Ga", 0.5, 0.5, 0.22], ["Ga", 0.6667, 0.8333, 0.22], ["Ga", 0.5, 0.0, 0.22], ["Ga", 0.6667, 0.3333, 0.22], ["Ga", 0.8333, 0.6667, 0.22], ["Ga", 0.8333, 0.1667, 0.22], ["N", 0.1667, 0.6667, 0.2335], ["N", 0.3333, 1.0, 0.2335], ["N", 0.1667, 0.1667, 0.2335], ["N", 0.3333, 0.5, 0.2335], ["N", 0.5, 0.8333, 0.2335], ["N", 0.5, 0.3333, 0.2335], ["N", 0.6667, 0.6667, 0.2335], ["N", 0.8333, 1.0, 0.2335], ["N", 0.6667, 0.1667, 0.2335], ["N", 0.8333, 0.5, 0.2335], ["N", 0.0, 0.8333, 0.2335], ["N", 1.0, 0.3333, 0.2335], ["H", 0.3333, 1.0, 0.2551], ["H", 0.1667, 0.1667, 0.2551], ["H", 0.3333, 0.5, 0.2551], ["H", 0.5, 0.8333, 0.2551], ["H", 0.6667, 0.6667, 0.2551], ["H", 0.6667, 0.1667, 0.2551], ["H", 0.8333, 0.5, 0.2551], ["H", 0.0, 0.8333, 0.2551], ["H", 1.0, 0.3333, 0.2551], ["O", 0.21, 0.3279, 0.862], ["Sm", 0.7014, 0.1323, 0.7551], ["O", 0.7574, 0.4967, 0.8553], ["O", 0.5946, 0.4826, 0.968], ["O", 0.6604, 0.1435, 0.9138], ["Si", 0.0095, 0.7153, 0.9501], ["O", 0.5547, 0.3415, 0.9172], ["Si", 0.759, 0.2395, 0.9411], ["O", 0.5382, 0.2433, 0.6679], ["O", 0.9905, 0.6714, 0.8172], ["Si", 0.3079, 0.7038, 0.7047], ["O", 0.1958, 0.2028, 0.913], ["O", 0.3226, 0.668, 0.9657], ["O", 0.8787, 0.0579, 0.7609], ["Si", 0.0847, 0.4125, 0.7318], ["Si", 0.3752, 0.9938, 0.7164], ["Si", 0.7079, 0.1782, 0.8238], ["O", 0.3866, 0.4344, 0.9361], ["O", 0.3408, 0.9393, 0.8378], ["Si", 0.5094, 0.5534, 0.8033], ["O", 0.2984, 0.5981, 0.866], ["O", 0.6292, 0.5182, 0.8118], ["O", 0.9536, 0.3484, 0.7532], ["Sm", 0.7629, 0.8299, 0.924], ["O", 0.7286, 0.9594, 0.8935], ["O", 0.945, 0.9813, 0.6322], ["Si", 0.2533, 0.4659, 0.8445], ["Sm", 0.4198, 0.3621, 0.6828], ["Si", 0.6593, 0.0487, 0.8857], ["O", 0.9941, 0.0019, 0.7175], ["Si", 0.6842, 0.5844, 0.6528], ["O", 0.6455, 0.2578, 0.9602], ["O", 0.7331, 0.4873, 0.6696], ["O", 0.4336, 0.4533, 0.7758], ["Si", 0.1617, 0.0806, 0.7247], ["O", 0.0521, 0.5324, 0.634], ["O", 0.9612, 0.4525, 0.8751], ["O", 0.2204, 0.6934, 0.6768], ["O", 0.741, 0.32, 0.6295], ["O", 0.3295, 0.6691, 0.6307], ["O", 0.7906, 0.2914, 0.6845], ["O", 0.1864, 0.8105, 0.6314], ["O", 0.7114, 0.8845, 0.6679], ["O", 0.9001, 0.1534, 0.6606], ["O", 0.495, 0.9557, 0.8799], ["O", 0.4809, 0.29, 0.845], ["Sm", 0.8038, 0.548, 0.8982], ["Si", 0.2767, 0.6576, 0.8958], ["Si", 0.9456, 0.8923, 0.8634], ["O", 0.1826, 0.1592, 0.811], ["O", 0.2289, 0.9812, 0.7275], ["O", 0.573, 0.0654, 0.8057], ["Sm", 0.0437, 0.24, 0.7873], ["O", 0.8032, 0.6892, 0.6322], ["Si", 0.3702, 0.4906, 0.7488], ["O", 0.0671, 0.9041, 0.7907], ["O", 0.3238, 0.1891, 0.9595], ["O", 0.5633, 0.7164, 0.7956], ["O", 0.2451, 0.1979, 0.7013], ["O", 0.1964, 0.3844, 0.7509], ["O", 0.4162, 0.7436, 0.9162], ["O", 0.154, 0.8511, 0.9614], ["Si", 0.0015, 0.4043, 0.9039], ["Si", 0.6301, 0.4061, 0.8342], ["O", 0.9966, 0.6893, 0.9172], ["O", 0.7167, 0.1474, 0.8568], ["Si", 0.6252, 0.7697, 0.6926], ["O", 0.1464, 0.2922, 0.9624], ["O", 0.533, 0.4855, 0.636], ["O", 0.0123, 0.0537, 0.8751], ["O", 0.4668, 0.9479, 0.9579], ["Si", 0.1982, 0.0616, 0.7872], ["O", 0.4277, 0.4693, 0.7196], ["Sm", 0.2628, 0.1723, 0.8569], ["O", 0.0939, 0.9052, 0.8497], ["Sm", 0.4435, 0.1211, 0.9293], ["O", 0.1291, 0.4368, 0.8212], ["O", 0.7099, 0.3269, 0.818], ["O", 0.4007, 0.6496, 0.7534], ["Sm", 0.9484, 0.4753, 0.831], ["O", 0.3375, 0.0454, 0.7891], ["O", 0.3502, 0.8399, 0.7233], ["Si", 0.1952, 0.6763, 0.6433], ["O", 0.802, 0.094, 0.7132], ["O", 0.236, 0.7732, 0.8849], ["O", 0.6288, 0.6332, 0.6801], ["O", 0.1773, 0.1325, 0.7584], ["O", 0.0376, 0.3256, 0.702], ["Si", 0.0033, 0.8196, 0.8199], ["O", 0.6494, 0.6017, 0.9173], ["Si", 0.7083, 0.334, 0.6619], ["Si", 0.3404, 0.9259, 0.8722], ["O", 0.52, 0.1107, 0.7304], ["O", 0.7221, 0.0009, 0.6208], ["O", 0.8721, 0.3844, 0.9252], ["O", 0.596, 0.9194, 0.7595], ["O", 0.9837, 0.2494, 0.9034], ["O", 0.4932, 0.0338, 0.6325], ["O", 0.4604, 0.7201, 0.6954], ["O", 0.1555, 0.5265, 0.9135], ["Si", 0.823, 0.9992, 0.6464], ["O", 0.3968, 0.5088, 0.8278], ["O", 0.6039, 0.8095, 0.9592], ["O", 0.8732, 0.7341, 0.961], ["O", 0.8265, 0.1694, 0.9599], ["O", 0.3604, 0.0009, 0.6818], ["O", 0.3259, 0.048, 0.8882], ["Si", 0.5463, 0.4639, 0.9347], ["O", 0.1854, 0.5713, 0.7222], ["O", 0.8467, 0.212, 0.8066], ["O", 0.8734, 0.8424, 0.8315], ["O", 0.953, 0.0179, 0.9312], ["O", 0.9899, 0.5772, 0.9664], ["O", 0.3801, 0.8169, 0.7927], ["Si", 0.0253, 0.1282, 0.9067], ["Si", 0.4179, 0.0892, 0.6532], ["Si", 0.4498, 0.7919, 0.9493], ["O", 0.7221, 0.832, 0.7209], ["Si", 0.2583, 0.2802, 0.9433], ["O", 0.325, 0.144, 0.636], ["Si", 0.8847, 0.2192, 0.6897], ["Si", 0.4882, 0.7799, 0.7751], ["O", 0.8563, 0.7799, 0.8865], ["Si", 0.8504, 0.9876, 0.73], ["Si", 0.4016, 0.9609, 0.8061]]}, "structure_after_r2scan": {"lattice_angstrom": [[9.567, 5.524, 0.0], [-9.567, 5.524, 0.0], [0.0, 0.0, 47.226]], "sites_fractional": [["Ga", 0.0036, 0.5057, 0.5971], ["Ga", 0.1711, 0.8315, 0.5938], ["Ga", 0.9984, 0.9976, 0.5949], ["Ga", 0.1664, 0.3333, 0.5887], ["Ga", 0.3359, 0.6683, 0.5929], ["Ga", 0.3371, 0.1642, 0.5963], ["Ga", 0.5091, 0.5019, 0.5961], ["Ga", 0.6751, 0.8522, 0.5913], ["Ga", 0.4995, 0.0027, 0.595], ["Ga", 0.6768, 0.3334, 0.594], ["Ga", 0.8361, 0.6735, 0.5944], ["Ga", 0.8229, 0.1526, 0.592], ["N", 0.1678, 0.6634, 0.5788], ["N", 0.3336, 0.0013, 0.58], ["N", 0.17, 0.1665, 0.5823], ["N", 0.3389, 0.498, 0.5816], ["N", 0.5016, 0.8376, 0.5804], ["N", 0.5056, 0.3336, 0.5823], ["N", 0.6666, 0.6744, 0.5813], ["N", 0.8449, 0.0029, 0.5762], ["N", 0.666, 0.1652, 0.5791], ["N", 0.8385, 0.5067, 0.5812], ["N", 0.0047, 0.8357, 0.5811], ["N", 0.9951, 0.33, 0.5829], ["Ga", 0.1661, 0.6665, 0.5389], ["Ga", 0.3334, 0.9999, 0.5394], ["Ga", 0.167, 0.1643, 0.5394], ["Ga", 0.3361, 0.5015, 0.539], ["Ga", 0.5, 0.8348, 0.5391], ["Ga", 0.5007, 0.3328, 0.5402], ["Ga", 0.6668, 0.6678, 0.5396], ["Ga", 0.835, 0.0002, 0.5369], ["Ga", 0.6654, 0.1661, 0.5386], ["Ga", 0.8347, 0.5015, 0.5399], ["Ga", 0.0008, 0.8336, 0.5397], ["Ga", 0.9976, 0.3336, 0.5394], ["N", 0.0, 0.5, 0.5256], ["N", 0.1667, 0.8333, 0.5256], ["N", 0.0, 0.0, 0.5256], ["N", 0.1667, 0.3333, 0.5256], ["N", 0.3333, 0.6667, 0.5256], ["N", 0.3333, 0.1667, 0.5256], ["N", 0.5, 0.5, 0.5256], ["N", 0.6667, 0.8333, 0.5256], ["N", 0.5, 0.0, 0.5256], ["N", 0.6667, 0.3333, 0.5256], ["N", 0.8333, 0.6667, 0.5256], ["N", 0.8333, 0.1667, 0.5256], ["Ga", 0.0, 0.5, 0.4841], ["Ga", 0.1667, 0.8333, 0.4841], ["Ga", 0.0, 0.0, 0.4841], ["Ga", 0.1667, 0.3333, 0.4841], ["Ga", 0.3333, 0.6667, 0.4841], ["Ga", 0.3333, 0.1667, 0.4841], ["Ga", 0.5, 0.5, 0.4841], ["Ga", 0.6667, 0.8333, 0.4841], ["Ga", 0.5, 0.0, 0.4841], ["Ga", 0.6667, 0.3333, 0.4841], ["Ga", 0.8333, 0.6667, 0.4841], ["Ga", 0.8333, 0.1667, 0.4841], ["N", 0.1667, 0.6667, 0.4706], ["N", 0.3333, 1.0, 0.4706], ["N", 0.1667, 0.1667, 0.4706], ["N", 0.3333, 0.5, 0.4706], ["N", 0.5, 0.8333, 0.4706], ["N", 0.5, 0.3333, 0.4706], ["N", 0.6667, 0.6667, 0.4706], ["N", 0.8333, 1.0, 0.4706], ["N", 0.6667, 0.1667, 0.4706], ["N", 0.8333, 0.5, 0.4706], ["N", 0.0, 0.8333, 0.4706], ["N", 1.0, 0.3333, 0.4706], ["Ga", 0.1667, 0.6667, 0.4291], ["Ga", 0.3333, 1.0, 0.4291], ["Ga", 0.1667, 0.1667, 0.4291], ["Ga", 0.3333, 0.5, 0.4291], ["Ga", 0.5, 0.8333, 0.4291], ["Ga", 0.5, 0.3333, 0.4291], ["Ga", 0.6667, 0.6667, 0.4291], ["Ga", 0.8333, 1.0, 0.4291], ["Ga", 0.6667, 0.1667, 0.4291], ["Ga", 0.8333, 0.5, 0.4291], ["Ga", 0.0, 0.8333, 0.4291], ["Ga", 1.0, 0.3333, 0.4291], ["N", 0.0, 0.5, 0.4156], ["N", 0.1667, 0.8333, 0.4156], ["N", 0.0, 0.0, 0.4156], ["N", 0.1667, 0.3333, 0.4156], ["N", 0.3333, 0.6667, 0.4156], ["N", 0.3333, 0.1667, 0.4156], ["N", 0.5, 0.5, 0.4156], ["N", 0.6667, 0.8333, 0.4156], ["N", 0.5, 0.0, 0.4156], ["N", 0.6667, 0.3333, 0.4156], ["N", 0.8333, 0.6667, 0.4156], ["N", 0.8333, 0.1667, 0.4156], ["Ga", 0.0, 0.5, 0.3741], ["Ga", 0.1667, 0.8333, 0.3741], ["Ga", 0.0, 0.0, 0.3741], ["Ga", 0.1667, 0.3333, 0.3741], ["Ga", 0.3333, 0.6667, 0.3741], ["Ga", 0.3333, 0.1667, 0.3741], ["Ga", 0.5, 0.5, 0.3741], ["Ga", 0.6667, 0.8333, 0.3741], ["Ga", 0.5, 0.0, 0.3741], ["Ga", 0.6667, 0.3333, 0.3741], ["Ga", 0.8333, 0.6667, 0.3741], ["Ga", 0.8333, 0.1667, 0.3741], ["N", 0.1667, 0.6667, 0.3606], ["N", 0.3333, 1.0, 0.3606], ["N", 0.1667, 0.1667, 0.3606], ["N", 0.3333, 0.5, 0.3606], ["N", 0.5, 0.8333, 0.3606], ["N", 0.5, 0.3333, 0.3606], ["N", 0.6667, 0.6667, 0.3606], ["N", 0.8333, 1.0, 0.3606], ["N", 0.6667, 0.1667, 0.3606], ["N", 0.8333, 0.5, 0.3606], ["N", 0.0, 0.8333, 0.3606], ["N", 1.0, 0.3333, 0.3606], ["H", 0.3333, 1.0, 0.339], ["H", 0.1667, 0.1667, 0.339], ["H", 0.3333, 0.5, 0.339], ["H", 0.5, 0.8333, 0.339], ["H", 0.6667, 0.6667, 0.339], ["H", 0.6667, 0.1667, 0.339], ["H", 0.8333, 0.5, 0.339], ["H", 0.0, 0.8333, 0.339], ["H", 1.0, 0.3333, 0.339], ["Ga", 0.9975, 0.5107, 0.0004], ["Ga", 0.1682, 0.8341, 0.9999], ["Ga", 0.9962, 0.994, 0.0046], ["Ga", 0.1612, 0.3325, 0.0], ["Ga", 0.3272, 0.6612, 0.0037], ["Ga", 0.3279, 0.1681, 0.0008], ["Ga", 0.5069, 0.4971, 0.0003], ["Ga", 0.6559, 0.8288, 0.9995], ["Ga", 0.4974, 0.9952, 0.9993], ["Ga", 0.6604, 0.329, 0.9978], ["Ga", 0.8278, 0.6654, 0.9976], ["Ga", 0.8313, 0.1686, 0.9983], ["N", 0.1656, 0.6694, 0.0157], ["N", 0.3342, 0.003, 0.0126], ["N", 0.1602, 0.1637, 0.0143], ["N", 0.3349, 0.494, 0.0132], ["N", 0.4968, 0.8326, 0.015], ["N", 0.4963, 0.3263, 0.0145], ["N", 0.6667, 0.6708, 0.0135], ["N", 0.829, 0.9981, 0.0115], ["N", 0.6632, 0.162, 0.0132], ["N", 0.8217, 0.4967, 0.0131], ["N", 0.9987, 0.8304, 0.0145], ["N", 0.9969, 0.3383, 0.0124], ["Ga", 0.166, 0.6671, 0.0558], ["Ga", 0.3339, 0.0003, 0.0544], ["Ga", 0.1669, 0.167, 0.0556], ["Ga", 0.3342, 0.4987, 0.0548], ["Ga", 0.5001, 0.8342, 0.0555], ["Ga", 0.5006, 0.3324, 0.0551], ["Ga", 0.6676, 0.6676, 0.0546], ["Ga", 0.8314, 0.9998, 0.0546], ["Ga", 0.6658, 0.1663, 0.0542], ["Ga", 0.8307, 0.4993, 0.0542], ["Ga", 0.9997, 0.8315, 0.0553], ["Ga", 0.9993, 0.3345, 0.0542], ["N", 0.0, 0.5, 0.0685], ["N", 0.1667, 0.8333, 0.0685], ["N", 0.0, 0.0, 0.0685], ["N", 0.1667, 0.3333, 0.0685], ["N", 0.3333, 0.6667, 0.0685], ["N", 0.3333, 0.1667, 0.0685], ["N", 0.5, 0.5, 0.0685], ["N", 0.6667, 0.8333, 0.0685], ["N", 0.5, 0.0, 0.0685], ["N", 0.6667, 0.3333, 0.0685], ["N", 0.8333, 0.6667, 0.0685], ["N", 0.8333, 0.1667, 0.0685], ["Ga", 0.0, 0.5, 0.11], ["Ga", 0.1667, 0.8333, 0.11], ["Ga", 0.0, 0.0, 0.11], ["Ga", 0.1667, 0.3333, 0.11], ["Ga", 0.3333, 0.6667, 0.11], ["Ga", 0.3333, 0.1667, 0.11], ["Ga", 0.5, 0.5, 0.11], ["Ga", 0.6667, 0.8333, 0.11], ["Ga", 0.5, 0.0, 0.11], ["Ga", 0.6667, 0.3333, 0.11], ["Ga", 0.8333, 0.6667, 0.11], ["Ga", 0.8333, 0.1667, 0.11], ["N", 0.1667, 0.6667, 0.1235], ["N", 0.3333, 1.0, 0.1235], ["N", 0.1667, 0.1667, 0.1235], ["N", 0.3333, 0.5, 0.1235], ["N", 0.5, 0.8333, 0.1235], ["N", 0.5, 0.3333, 0.1235], ["N", 0.6667, 0.6667, 0.1235], ["N", 0.8333, 1.0, 0.1235], ["N", 0.6667, 0.1667, 0.1235], ["N", 0.8333, 0.5, 0.1235], ["N", 0.0, 0.8333, 0.1235], ["N", 1.0, 0.3333, 0.1235], ["Ga", 0.1667, 0.6667, 0.165], ["Ga", 0.3333, 1.0, 0.165], ["Ga", 0.1667, 0.1667, 0.165], ["Ga", 0.3333, 0.5, 0.165], ["Ga", 0.5, 0.8333, 0.165], ["Ga", 0.5, 0.3333, 0.165], ["Ga", 0.6667, 0.6667, 0.165], ["Ga", 0.8333, 1.0, 0.165], ["Ga", 0.6667, 0.1667, 0.165], ["Ga", 0.8333, 0.5, 0.165], ["Ga", 0.0, 0.8333, 0.165], ["Ga", 1.0, 0.3333, 0.165], ["N", 0.0, 0.5, 0.1785], ["N", 0.1667, 0.8333, 0.1785], ["N", 0.0, 0.0, 0.1785], ["N", 0.1667, 0.3333, 0.1785], ["N", 0.3333, 0.6667, 0.1785], ["N", 0.3333, 0.1667, 0.1785], ["N", 0.5, 0.5, 0.1785], ["N", 0.6667, 0.8333, 0.1785], ["N", 0.5, 0.0, 0.1785], ["N", 0.6667, 0.3333, 0.1785], ["N", 0.8333, 0.6667, 0.1785], ["N", 0.8333, 0.1667, 0.1785], ["Ga", 0.0, 0.5, 0.22], ["Ga", 0.1667, 0.8333, 0.22], ["Ga", 0.0, 0.0, 0.22], ["Ga", 0.1667, 0.3333, 0.22], ["Ga", 0.3333, 0.6667, 0.22], ["Ga", 0.3333, 0.1667, 0.22], ["Ga", 0.5, 0.5, 0.22], ["Ga", 0.6667, 0.8333, 0.22], ["Ga", 0.5, 0.0, 0.22], ["Ga", 0.6667, 0.3333, 0.22], ["Ga", 0.8333, 0.6667, 0.22], ["Ga", 0.8333, 0.1667, 0.22], ["N", 0.1667, 0.6667, 0.2335], ["N", 0.3333, 1.0, 0.2335], ["N", 0.1667, 0.1667, 0.2335], ["N", 0.3333, 0.5, 0.2335], ["N", 0.5, 0.8333, 0.2335], ["N", 0.5, 0.3333, 0.2335], ["N", 0.6667, 0.6667, 0.2335], ["N", 0.8333, 1.0, 0.2335], ["N", 0.6667, 0.1667, 0.2335], ["N", 0.8333, 0.5, 0.2335], ["N", 0.0, 0.8333, 0.2335], ["N", 1.0, 0.3333, 0.2335], ["H", 0.3333, 1.0, 0.2551], ["H", 0.1667, 0.1667, 0.2551], ["H", 0.3333, 0.5, 0.2551], ["H", 0.5, 0.8333, 0.2551], ["H", 0.6667, 0.6667, 0.2551], ["H", 0.6667, 0.1667, 0.2551], ["H", 0.8333, 0.5, 0.2551], ["H", 0.0, 0.8333, 0.2551], ["H", 1.0, 0.3333, 0.2551], ["O", 0.2168, 0.3352, 0.8633], ["Sm", 0.7116, 0.1522, 0.7552], ["O", 0.7716, 0.5033, 0.8529], ["O", 0.5954, 0.4856, 0.9679], ["O", 0.6583, 0.1432, 0.9135], ["Si", 0.0139, 0.7187, 0.95], ["O", 0.5477, 0.3385, 0.9179], ["Si", 0.7589, 0.2385, 0.9406], ["O", 0.5465, 0.2427, 0.6676], ["O", 0.9934, 0.6809, 0.8147], ["Si", 0.316, 0.7155, 0.7045], ["O", 0.203, 0.2026, 0.9137], ["O", 0.3231, 0.6687, 0.9659], ["O", 0.8863, 0.0691, 0.7601], ["Si", 0.0945, 0.426, 0.7312], ["Si", 0.3799, 0.0041, 0.7157], ["Si", 0.7144, 0.1877, 0.8233], ["O", 0.3859, 0.4385, 0.9369], ["O", 0.3382, 0.9393, 0.8368], ["Si", 0.5166, 0.5626, 0.8044], ["O", 0.3103, 0.6054, 0.8672], ["O", 0.6396, 0.5272, 0.8098], ["O", 0.9642, 0.363, 0.7526], ["Sm", 0.7597, 0.8348, 0.9227], ["O", 0.7439, 0.9781, 0.8913], ["O", 0.9495, 0.9879, 0.6321], ["Si", 0.2688, 0.4746, 0.8457], ["Sm", 0.4364, 0.3733, 0.6841], ["Si", 0.6655, 0.0596, 0.8842], ["O", 0.0004, 0.01, 0.717], ["Si", 0.6913, 0.5934, 0.6525], ["O", 0.6504, 0.2623, 0.9602], ["O", 0.729, 0.4893, 0.67], ["O", 0.4233, 0.458, 0.7788], ["Si", 0.1674, 0.0887, 0.7244], ["O", 0.0511, 0.5391, 0.6344], ["O", 0.9731, 0.4587, 0.8755], ["O", 0.2264, 0.7024, 0.6767], ["O", 0.7473, 0.3287, 0.6291], ["O", 0.3274, 0.6657, 0.6308], ["O", 0.8025, 0.3053, 0.6841], ["O", 0.1926, 0.8162, 0.6312], ["O", 0.7184, 0.8984, 0.6682], ["O", 0.9098, 0.1659, 0.6597], ["O", 0.505, 0.9542, 0.8763], ["O", 0.4981, 0.2988, 0.8439], ["Sm", 0.8062, 0.5458, 0.8978], ["Si", 0.2837, 0.6623, 0.8965], ["Si", 0.9491, 0.8967, 0.8626], ["O", 0.1984, 0.1676, 0.8106], ["O", 0.2324, 0.9875, 0.7271], ["O", 0.577, 0.0693, 0.807], ["Sm", 0.0609, 0.251, 0.7873], ["O", 0.8142, 0.6938, 0.6322], ["Si", 0.3804, 0.5011, 0.7496], ["O", 0.0716, 0.9156, 0.7898], ["O", 0.3221, 0.1948, 0.9613], ["O", 0.5681, 0.724, 0.7962], ["O", 0.2506, 0.2084, 0.7016], ["O", 0.2071, 0.3955, 0.7487], ["O", 0.4243, 0.7524, 0.9168], ["O", 0.159, 0.8551, 0.9615], ["Si", 0.0102, 0.4079, 0.9043], ["Si", 0.6434, 0.4156, 0.8318], ["O", 0.0042, 0.6955, 0.9171], ["O", 0.7234, 0.1691, 0.857], ["Si", 0.6326, 0.7812, 0.6924], ["O", 0.1442, 0.2952, 0.9624], ["O", 0.5413, 0.4966, 0.6353], ["O", 0.0179, 0.0566, 0.8753], ["O", 0.4692, 0.9488, 0.9592], ["Si", 0.2079, 0.0688, 0.7864], ["O", 0.4529, 0.4821, 0.7224], ["Sm", 0.2759, 0.1788, 0.8568], ["O", 0.0953, 0.9075, 0.8489], ["Sm", 0.431, 0.1122, 0.9307], ["O", 0.1522, 0.4496, 0.821], ["O", 0.7172, 0.3343, 0.8145], ["O", 0.4117, 0.6608, 0.7529], ["Sm", 0.963, 0.4849, 0.8297], ["O", 0.3449, 0.0489, 0.788], ["O", 0.3624, 0.8533, 0.7226], ["Si", 0.1973, 0.6807, 0.6434], ["O", 0.8135, 0.1065, 0.7121], ["O", 0.2436, 0.7774, 0.8851], ["O", 0.6395, 0.6476, 0.6794], ["O", 0.1864, 0.1422, 0.758], ["O", 0.0484, 0.3405, 0.701], ["Si", 0.0055, 0.8281, 0.8186], ["O", 0.6469, 0.6005, 0.917], ["Si", 0.7146, 0.3402, 0.6616], ["Si", 0.349, 0.9263, 0.871], ["O", 0.5234, 0.1257, 0.7289], ["O", 0.727, 0.008, 0.6209], ["O", 0.877, 0.3824, 0.9252], ["O", 0.6042, 0.9313, 0.7601], ["O", 0.9957, 0.2549, 0.904], ["O", 0.4956, 0.0332, 0.6324], ["O", 0.4665, 0.7269, 0.6949], ["O", 0.163, 0.5322, 0.9145], ["Si", 0.8297, 0.0094, 0.6463], ["O", 0.4194, 0.5195, 0.8317], ["O", 0.604, 0.8094, 0.9604], ["O", 0.8771, 0.7356, 0.9611], ["O", 0.8217, 0.1635, 0.9597], ["O", 0.3593, 0.0061, 0.6811], ["O", 0.3356, 0.0471, 0.8875], ["Si", 0.5446, 0.4647, 0.9348], ["O", 0.1936, 0.5861, 0.7225], ["O", 0.8542, 0.2179, 0.8069], ["O", 0.8772, 0.8527, 0.8306], ["O", 0.9606, 0.0211, 0.9317], ["O", 0.995, 0.5801, 0.9662], ["O", 0.385, 0.8206, 0.7925], ["Si", 0.0324, 0.1304, 0.9068], ["Si", 0.4225, 0.0926, 0.6527], ["Si", 0.4519, 0.7938, 0.9503], ["O", 0.7284, 0.8432, 0.7208], ["Si", 0.2585, 0.284, 0.9439], ["O", 0.3333, 0.151, 0.6354], ["Si", 0.8961, 0.2321, 0.6889], ["Si", 0.4972, 0.7895, 0.775], ["O", 0.8583, 0.7812, 0.8851], ["Si", 0.8581, 0.9987, 0.7294], ["Si", 0.4065, 0.9646, 0.8057]]}, "definitions": "The barrier for holes is the channel's valence edge less the insulator's, and that for electrons is the insulator's conduction edge less the channel's. By our own rule, the glass's valence edge passes over one filled level for every 20 anions, which in oxides usually puts it 0.2 to 0.7 eV under the highest, and with nitrogen can put it further. Its conduction edge passes over up to as many empty levels that are spread over fewer than ten atoms.", "run_times": ["r²SCAN and HSE06 on the channel's crystal in our DFT code (4 atoms): 11 s on 16 vCPUs (Intel Xeon).", "melt, quench and vibrations of the glass with PET-MAD, 6 runs (116 atoms): 2,537 to 2,732 s each on 4 vCPUs (AMD EPYC).", "r²SCAN relaxation of the glass in our DFT code, 6 runs (116 atoms): 136 to 487 s each on 16 vCPUs (AMD EPYC, Intel Xeon).", "levels of the glass in our DFT code, once with HSE06 and twice with dielectric-dependent PBE0, 6 runs (116 atoms): 236 to 790 s each on 16 vCPUs (AMD EPYC, Intel Xeon).", "melt and quench of the insulator on the channel with PET-MAD, 10 runs (293 atoms): 911 to 1,542 s each on 16 vCPUs (AMD EPYC, Intel Xeon).", "r²SCAN relaxation of the stack in our DFT code, 10 runs (383 atoms): 429 to 1,152 s each on 16 vCPUs (AMD EPYC, Intel Xeon)."]}